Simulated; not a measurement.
{"formula": "K6O3Cl", "space_group": "P2_1/m", "property": "electric field gradients and quadrupole couplings", "method": {"name": "r²SCAN+rVV10", "program": "dft", "known_error": "In our tests on 74 crystals, none a known magnet or with a U, 83 quadrupole couplings lay typically 10% from the measured ones, but small ones can be far off, and in four salts with nearly degenerate d orbitals Fe's Mössbauer splittings were mostly 1.6 to 3 times too large."}, "notes": ["The gradients are for atoms at rest. Vzz is the tensor's principal value of largest size. A coupling is the size of eQVzz/h, for the isotope's tabulated quadrupole moment Q (Stone, IAEA, INDC(NDS)-0833, 2021). A site's number counts its element's sites in the structure's order.", "The gradients are those of the magnetic state, whose order, uneven filling of the orbitals or slight distortion can give a site a gradient or an asymmetry that the structure's symmetry forbids. Where it makes a site's atoms differ, the largest is given. An NQR line leaves out the hyperfine field of that order, which would split it.", "The remaining notes are on the crystal's structure and ground state.", "Without a U, r²SCAN+rVV10 can turn an insulating oxide or halide with moments into a metal.", "r²SCAN+rVV10 can give a metal moments that are too large, or that the real one lacks, and can choose the wrong order."], "caution": "Some of these results are doubtful; see the notes after them.", "values": {"sites": {"K1": {"Vzz_1e21_V_per_m2": null}, "K2": {"Vzz_1e21_V_per_m2": -0.7, "asymmetry": 0.9, "isotope": "39K", "quadrupole_coupling_size_MHz": 1.03, "highest_NQR_line_MHz": 0.579}, "K3": {"Vzz_1e21_V_per_m2": 3.6, "asymmetry": 0.46, "isotope": "39K", "quadrupole_coupling_size_MHz": 5.25, "highest_NQR_line_MHz": 2.71}, "K4": {"Vzz_1e21_V_per_m2": 2.05, "asymmetry": 0.67, "isotope": "39K", "quadrupole_coupling_size_MHz": 3.0, "highest_NQR_line_MHz": 1.61}, "K5": {"Vzz_1e21_V_per_m2": 3.56, "asymmetry": 0.42, "isotope": "39K", "quadrupole_coupling_size_MHz": 5.18, "highest_NQR_line_MHz": 2.67}, "K6": {"Vzz_1e21_V_per_m2": 2.31, "asymmetry": 0.17, "isotope": "39K", "quadrupole_coupling_size_MHz": 3.36, "highest_NQR_line_MHz": 1.69}, "O1": {"Vzz_1e21_V_per_m2": 10.0, "asymmetry": 0.1, "isotope": "17O", "quadrupole_coupling_size_MHz": 6.22, "highest_NQR_line_MHz": 1.86}, "O2": {"Vzz_1e21_V_per_m2": 10.0, "asymmetry": 0.17, "isotope": "17O", "quadrupole_coupling_size_MHz": 6.2, "highest_NQR_line_MHz": 1.85}, "O3": {"Vzz_1e21_V_per_m2": null}, "Cl": {"Vzz_1e21_V_per_m2": 0.63, "asymmetry": 0.32, "Vzz_axis": "along a", "isotope": "35Cl", "quadrupole_coupling_size_MHz": 1.24, "highest_NQR_line_MHz": 0.628}}}, "structure": {"cell": {"a": 10.669, "b": 4.105, "c": 10.933, "beta": 105.86}, "sites": [["K", "2e", 0.0385, 0.25, 0.4086], ["K", "2e", 0.1135, 0.25, 0.9679], ["K", "2e", 0.3506, 0.25, 0.562], ["K", "2e", 0.5712, 0.25, 0.9178], ["K", "2e", 0.7599, 0.25, 0.2255], ["K", "2e", 0.8127, 0.25, 0.731], ["O", "2e", 0.0182, 0.25, 0.1672], ["O", "2e", 0.3341, 0.25, 0.9186], ["O", "2e", 0.8195, 0.25, 0.4854], ["Cl", "2e", 0.4243, 0.25, 0.3014]], "relaxed_in": "r²SCAN+rVV10", "starting_structure": "a calculated one from the Alexandria database"}, "ground_state": {"method": "r²SCAN+rVV10", "program": "dft", "energy_above_hull_meV_per_atom": 62, "magnetic_order": "ferromagnetic"}, "notes_on_the_results": {"notes": ["In 10²¹ V/m², Vzz comes out as +0.21 (asymmetry 0.22) at K1 and −1.95 (asymmetry 0.32) at O3. That isn't given as a value, since it changes much with the k-points.", "By Löwdin's projections, Cl's p orbital along the axis of Vzz holds 1.92 electrons, and the two across it 1.93 each on average. These counts move charge from anions to cations, so they compare only between sites with like neighbours, and to about 0.03 electron. In our tests an imbalance of under 0.2 electron followed the gradient poorly.", "At K2, K3, K4, K5, K6, O1 and O2, a coarser mesh of k-points may change the gradient by up to a quarter, or by 0.04 × 10²¹ V/m² where it is small.", "Where the asymmetry is near 1, Vzz's sign and axis say little."]}, "run_times": {"this_property": ["r²SCAN+rVV10 single point with electric field gradients, 2 runs (20 atoms, spin-polarised): 2.9 min (400 k-points) and 3.0 min (192 k-points) on 16 vCPUs.", "r²SCAN+rVV10 single point (20 atoms, 192 k-points, spin-polarised): 4.6 min on 16 vCPUs (Intel Xeon).", "Together these used 2.8 vCPU-hours."]}}